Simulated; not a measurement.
{"formula": "(NH4)2MnF6", "space_group": "P6_3mc", "property": "effective masses", "method": {"name": "r²SCAN+U+rVV10 without spin–orbit coupling or phonons, as the bare bands' conductivity masses, averaged over each edge's carriers at 300 K", "program": "The DFT code and BoltzTraP2 26.3.1"}, "notes": ["A carrier's mass is the harmonic mean over directions.", "The distance to the next band is the least at one k-point, among the states within 0.1 eV of the edge.", "A density-of-states mass is that of one band with both spins which would hold as many carriers.", "The moments are held in their order, which a real crystal may have lost at 300 K. Another order, even of nearly the same energy, can halve or double a heavy mass.", "Values are capped at 50 mₑ. A heavier mass is only rough, and the interpolation's noise can make it far too light.", "These masses can depend strongly on the U, and with the same U two codes differed by a quarter in one of our tests. Real carriers in such a crystal may hop as small polarons, which are left out.", "The remaining notes are on the crystal's structure and ground state.", "In our tests on five chlorides and bromides, the gap in r²SCAN with a U was up to 1.5 eV too narrow. We have tested no fluoride, whose gap may be several eV too narrow.", "r²SCAN+U+rVV10 can choose the wrong magnetic order, or give one to a crystal that really has none."], "caution": "Some of these results are doubtful; see the notes after them.", "structure": {"cell": {"a": 5.769, "c": 9.279}, "sites": [["N", "2a", 0, 0, 0], ["N", "2b", "1/3", "2/3", 0.2286], ["H", "2a", 0, 0, 0.3898], ["H", "2b", "1/3", "2/3", 0.3386], ["H", "6c", 0.0967, 0.9033, 0.5362], ["H", "6c", 0.4294, 0.5706, 0.1912], ["Mn", "2b", "1/3", "2/3", 0.8562], ["F", "6c", 0.1844, 0.8156, 0.744], ["F", "6c", 0.4817, 0.5183, 0.9687]], "relaxed_in": "r²SCAN+U+rVV10 (U = 1.7 eV on Mn)", "starting_structure": "a calculated one from the Materials Project"}, "values": {"electron_mass_mₑ": 9.9, "electron_masses_by_direction_mₑ": {"in the ab plane": 6.8, "along c": "over 50"}, "electron_density_of_states_mass_mₑ": 15, "effective_density_of_conduction_states_at_300_K_per_cm3": 1.5e+21, "conduction_bottom_at": "L", "distance_to_the_next_conduction_band_of_its_spin_eV": 0.0, "distance_to_the_conduction_bottom_of_the_other_spin_eV": 0.68, "hole_mass_mₑ": 31, "hole_masses_by_direction_mₑ": {"in the ab plane": 27, "along c": 44}, "hole_density_of_states_mass_mₑ": 30, "effective_density_of_valence_states_at_300_K_per_cm3": 4.2e+21, "valence_top_at": "M", "distance_to_the_next_valence_band_of_its_spin_eV": 0.0, "distance_to_the_valence_top_of_the_other_spin_eV": 0.23}, "ground_state": {"method": "r²SCAN+U+rVV10", "program": "dft", "energy_above_hull_meV_per_atom": 31, "magnetic_order": "ferromagnetic", "kind_of_order_is_decided_in_this_method": false}, "notes_on_the_results": {"notes": ["The conduction band comes within 0.02 eV of its bottom at M too.", "Electrons, whose edge lies at L: 6.76 mₑ in the ab plane and 160 along c, with a harmonic mean of 9.93. Their band comes within 0.02 eV of that edge at M, where the gap counts as direct. Their density-of-states mass, that of one band with both spins which would hold as many carriers as all their valleys do, is 15.4 mₑ. Two bands of one spin meet at the edge, to within 5 meV. The other spin's edge lies about 0.68 eV higher.", "The remaining notes are on the crystal's structure and ground state.", "The magnetic order is undecided, since the lowest states are too close to rank with confidence.", "The gap depends on the order: in r²SCAN+U+rVV10 and on the same k-points, another state, with opposed spins and no net moment, has a gap that is 0.06 eV wider."], "on_the_method": {"known_error": "We have no test on magnets or on crystals of molecules or on bands as narrow as its electrons' and holes', whose masses depend strongly on the functional and the U, and whose real carriers often hop as small polarons."}}, "run_times": {"this_property": ["r²SCAN+U+rVV10 single point with band energies, 5 runs (34 atoms, 192 k-points, spin-polarised): from 12 s (bands at 1 k-point) to 96 s (bands at 320 k-points) on 16 vCPUs (AMD EPYC), summing to 4.2 min.", "BoltzTraP2, band interpolation and Boltzmann transport (34 atoms, 22 bands, 90 irreducible k-points): 7 s on 4 vCPUs (AMD EPYC).", "Together these used 67 vCPU-minutes."]}}